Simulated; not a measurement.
{"property": "capture of carriers at a defect's level", "host": "monoclinic HfO₂", "formula": "HfO2", "space_group": "P2_1/c", "defect": "Mg on a site of Hf", "symbol": "Mg_Hf", "level": "(-1/-2)", "series": ["Capture at the levels of Mg_Hf in monoclinic HfO₂", "Capture at the (-1/-2) level of Mg_Hf in monoclinic HfO₂, alone and with a neighbouring defect", "Capture at the (-1/-2) level of defects on a site of Hf in monoclinic HfO₂", "Capture at the (-1/-2) level of Mg on a cation's site, in several hosts"], "method": "Every value is calculated by DFT, and not measured, in our plane-wave PAW DFT code. Each is under its method's name: the screened hybrid HSE06; DD-r²SCAN, which is r²SCAN with a share of 1/ε∞ = 0.22 of unscreened exact exchange; the middle-range hybrid HISS; or plain r²SCAN, whose gap is too narrow. The cell has 144 sites, on r²SCAN's lattice, with one mean-value k-point and smooth cutoffs centred on 510 eV (HSE06 and HISS) and 540 eV (DD-r²SCAN and r²SCAN). Each charge's start came from a search of many sites, shapes and spins in r²SCAN and HSE06, on an earlier build. HSE06 relaxed those starts. To find two states that a downhill path joins, one charge's structure is then given the other charge and relaxed. Each method relaxed both states at those spins, and followed each along the line through the minima, with closed shells kept unpolarised. Lower electronic states were searched for at both minima's structures, and not at the other points. The points take a looser SCF tolerance than the default, which moved a test's energy by under 0.2 meV. Where the carrier leaves its orbital on the defect, the difference of the two curves is extended as a straight line. Levels have Kumagai and Oba's correction (Phys. Rev. B 89, 195205), and count from that method's own band edges. The ions beyond the cell are added, as a second vibration that a point charge displaces, to the relaxation energies, Huang–Rhys factors, light, barriers and cross-sections. Cross-sections follow Alkauskas, Yan and Van de Walle (Phys. Rev. B 90, 075202), on each method's anharmonic curves. All take HSE06's electron–phonon coupling with the bands within 26 meV of the edge, uncorrected for the cell's charge, and a point charge's Sommerfeld factor at HSE06's harmonic mean mass. That analysis is by our own code. There is no spin–orbit coupling, dispersion term, vibrational entropy or narrowing of the gap by vibrations.", "lab_check": {"result": "This kind missed most of the marks that were set before it was compared with measurements. Only its levels passed. The figures are HSE06's, mostly for Si, Ge and GaN, and no gate oxide or silicon nitride was checked.", "levels": "Passed in HSE06 and DD-r²SCAN, and missed in the other two. 55 of 57 were found, and missed by 0.13 eV on average (10% of the gap), and by up to 0.67. DD-r²SCAN's missed by 0.13, HISS's by 0.18 and r²SCAN's by 0.28. Differences within a host missed by 0.14 eV, which is 90% of their mean size, though those over 0.2 eV had the right sign in 93% of pairs. The only three in oxides (Ga₂O₃ and ZnO) were all about 0.4 eV too shallow (34 to 71% of their depth). HSE06's gaps of GaN and AlN are 8% too narrow, and the other hybrids' 5 to 16% too wide. Oxides' gaps may be further off.", "relaxation_energies": "Missed. 20 were too large by 0.17 eV on average (53% of the measured mean), as an offset and not a factor, and the other hybrids' were larger still. In GaN about 0.07 eV of that comes from how the measured ones are defined. Changes within a host were good to 28%, and those over 0.1 eV had the right sign in 96% of pairs. Ten phonon energies were 37% too low, largely as they leave out the ions beyond the cell.", "light": "Missed. All 16 energies were too low, by 0.45 eV on average (17%; DD-r²SCAN's missed by 12% and HISS's by 11%) and by up to 1.3 in ZnO, though changes over 0.2 eV within a host all had the right sign. Ten widths in GaN were within 11% on average, but their order was unreliable.", "cross_sections": "Missed badly. 30 of 44 got a value. The 16 that release under three times their relaxation energy were off by a median factor of 10, and by up to 10⁵. The other 14 were off by a median factor of about 6,000, and by up to 10¹⁰ or more, nearly all too low, as were all 7 at attractive centres.", "barriers": "Missed. The cross-sections' own had a value for only 11, which missed by 0.02 eV on average, or as much as their size. Of the 16 classical barriers on the curves, 8 were under 0.1 eV, and the rest were 0.12 to 2.3 eV. So a high barrier or a small cross-section here doesn't show that the real capture is slow."}, "known_error": "A random sample, of 69 levels of 25 defects, was repeated in HSE06 in a cell about twice as large, at one k-point. In gaps over 2 eV the levels moved by 0.3% of the gap on average, the relaxation energies by 1.5% of their mean and the barriers by 5% of theirs. In narrower gaps those were 1.3%, 7% and 27%, the last mostly in a few cases. Cross-sections typically moved under twofold, but at worst by over 10⁵ (in Ge). By the later, fuller set of those repeats, about one in nine distances between the minima, and one in seven Huang–Rhys factors, moved by 10% or more. Searching 26 crossings in all coordinates changed their barriers by about 20% of their mean, and lowered 5 by over 0.1 eV. In a small cell, VASP's HSE06 repeated 172 sums of the two relaxation energies to 0.3% of their mean in the wider gaps, and to 0.5% in the narrower. In one more it ended in another electronic state, and was 55% higher. A barrier that rests on an extended curve is rough. Searching 61 defects again, with three times the random moves, found a lower state at 7 of their 183 stable charges (4%).", "definitions": "Q is the mass-weighted distance along the straight line from the higher charge's minimum (x = 0) to the lower's (x = 1). A charge's relaxation energy is its energy at the other's structure above its own minimum. Its phonon energy is from the cell's curvature along Q about that minimum, and its Huang–Rhys factor counts the phonons in its relaxation. A barrier on the curves is the least classical energy at which the two states meet, with the carrier at its band's edge. Tunnelling or a crossing off the line can make a real activation energy far lower, and a repulsive centre's field adds to it. Marcus's is (released − λ)²/4λ, for the mean relaxation energy λ, where the two are within twofold. A capture is inverted if it releases more than the final charge's relaxation energy. Light's energies are vertical ones, between the level and that band's edge. They're given where they lie in the gap and both charges keep the carrier on the defect, and don't show that it glows. A width is at half height, for a Gaussian. It takes one vibration along the line for all those in the cell, and so is narrower than they would give wherever soft and stiff ones both take part. A cross-section is for direct capture by many phonons alone, into one final structure, and is the coefficient over √(3kT/m), with the density-of-states mass. It leaves out capture through excited or hydrogen-like states, other vibrations, Auger capture and light, so a real one can be far larger. The carrier is taken to be in its band, though many oxides trap holes by themselves. A host's atom between the sites, with an empty site beside it, has sometimes just swung aside by about 1 Å, with its bonds whole. A small v is a vacancy.", "notes_with_values_in_HSE06_unless_they_name_another_method": ["In this host HSE06 traps a hole with no defect, about 0.11 eV from its band's edge. So a defect binds one only by as much as its level is deeper than that.", "Some of these results are doubtful; see the notes after them."], "band_gap_eV": {"HSE06": 5.72, "DD-r²SCAN": 6.58, "HISS": 6.58, "r²SCAN": 4.59}, "level_above_valence_band_eV": {"HSE06": 1.05, "DD-r²SCAN": 1.56, "HISS": 1.64, "r²SCAN": 0.38}, "distance_between_the_minima_u½Å": {"HSE06": 3.12, "DD-r²SCAN": 3.21, "HISS": 3.26, "r²SCAN": 2.43}, "longest_move_of_an_atom_Å": {"HSE06": 0.17, "DD-r²SCAN": 0.17, "HISS": 0.17, "r²SCAN": 0.13}, "part_of_each_relaxation_energy_from_ions_beyond_the_cell_eV": 0.28, "states": [{"charge": -1, "net_spin_μB": 1, "structure_in_HSE06": "One Mg lies on a 7-fold site of Hf, with 7 O at 2.01 to 2.55 Å.", "relaxation_is_a_rough_one_from_an_extended_curve_in": "HSE06, DD-r²SCAN and r²SCAN", "relaxation_energy_eV": {"HSE06": 1.07, "DD-r²SCAN": 1.31, "HISS": 1.46, "r²SCAN": 0.56}, "phonon_energy_meV": {"HSE06": 29, "DD-r²SCAN": 30, "HISS": 31, "r²SCAN": 21}, "Huang_Rhys_factor": {"HSE06": 31.0, "DD-r²SCAN": 38.0, "HISS": 42.0, "r²SCAN": 16.0}}, {"charge": -2, "net_spin_μB": 0, "structure_in_HSE06": "One Mg lies on a 7-fold site of Hf, with 7 O at 2.02 to 2.49 Å.", "relaxation_energy_eV": {"HSE06": 1.4, "DD-r²SCAN": 1.48, "HISS": 1.56, "r²SCAN": 0.98}, "phonon_energy_meV": {"HSE06": 33, "DD-r²SCAN": 33, "HISS": 34, "r²SCAN": 33}, "Huang_Rhys_factor": {"HSE06": 38.0, "DD-r²SCAN": 40.0, "HISS": 41.0, "r²SCAN": 25.0}}], "electron_capture": {"reaction": "Mg_Hf(-1) + e⁻ → Mg_Hf(-2)", "centre": "repulsive", "energy_released_eV": {"HSE06": 4.67, "DD-r²SCAN": 5.02, "HISS": 4.94, "r²SCAN": 4.2}, "Marcus's_barrier_eV": {"HSE06": 2.38, "DD-r²SCAN": 2.34, "HISS": 1.95, "r²SCAN": "over 2.5"}, "emitted_light_eV": {"HSE06": 3.27, "DD-r²SCAN": 3.53, "HISS": 3.38, "r²SCAN": 3.22}, "its_width_at_0_K_eV": {"HSE06": 0.56, "DD-r²SCAN": 0.57, "HISS": 0.58, "r²SCAN": 0.55}, "absorbed_light_that_frees_the_carrier_eV": {"HISS": 6.4}, "doubts_on_the_cross_section": "In HSE06 the capture releases over three times its relaxation energy, where one vibration gives far too little, and other routes usually take over. The coupling along the line is very weak, as it is where symmetry forbids it, so other vibrations, or a band just past the edge, may carry the capture.", "direct_multiphonon_cross_section_at_300_K_cm²": {"HSE06": "under 1e-24", "DD-r²SCAN": "under 1e-24", "HISS": "under 1e-24", "r²SCAN": "under 1e-24"}, "in_HSE06": {"coupling_eV_per_u½Å": 0.0014, "coupling_taken_at": "Mg_Hf(-1)", "Sommerfeld_factor_at_300_K": 0.009}}, "hole_capture": {"reaction": "Mg_Hf(-2) + h⁺ → Mg_Hf(-1)", "centre": "attractive", "energy_released_eV": {"HSE06": 1.05, "DD-r²SCAN": 1.56, "HISS": 1.64, "r²SCAN": 0.38}, "barrier_rests_on_an_extended_curve_in": "HSE06, DD-r²SCAN, HISS and r²SCAN", "barrier_on_the_curves_eV": {"HSE06": 0.0, "DD-r²SCAN": 0.01, "HISS": 0.0, "r²SCAN": 0.01}, "Marcus's_barrier_eV": {"HSE06": 0.01, "DD-r²SCAN": 0.0, "HISS": 0.0, "r²SCAN": 0.05}, "emitted_light_eV": {"HISS": 0.18}, "absorbed_light_that_frees_the_carrier_eV": {"HSE06": 2.45, "DD-r²SCAN": 3.05, "HISS": 3.2, "r²SCAN": 1.37}, "doubts_on_the_cross_section": "A value over 1.4e-14 cm² passes what s-wave scattering allows at 300 K, so it only shows that the capture is very fast.", "direct_multiphonon_cross_section_at_300_K_cm²": {"HSE06": 4.3e-12, "DD-r²SCAN": 2.8e-12, "HISS": 3.5e-12, "r²SCAN": 1.9e-12}, "its_range_among_the_hybrids_in_decades": 0.2, "in_HSE06": {"coupling_eV_per_u½Å": 0.059, "coupling_taken_at": "Mg_Hf(-1)", "Sommerfeld_factor_at_300_K": 30.0, "coefficient_at_300_K_cm³_per_s": 2.9e-05, "cross_section_cm²": {"150 K": 9.8e-12, "450 K": 2.5e-12}, "its_activation_energy_near_300_K_eV": -0.03}}, "agreement_between_methods": {"the_level_lies": {"in the gap's lower half": "HSE06, DD-r²SCAN, HISS and r²SCAN"}, "the_lower_barrier_on_the_curves_is": {"the hole's": "HSE06, DD-r²SCAN, HISS and r²SCAN"}, "the_electron's_capture_is": {"inverted": "HSE06, DD-r²SCAN, HISS and r²SCAN"}, "the_hole's_capture_is": {"not inverted": "HSE06 and r²SCAN", "inverted": "DD-r²SCAN and HISS"}, "range_of_λ_among_the_hybrids_as_percent_of_its_mean": 20}, "atoms_in_HSE06": {"orbital_that_takes_the_carrier": "By Löwdin's projections at x = 0.5 and one k-point, which can make like atoms differ, it has 65% on O5 (mostly p) and 6% on O9 (mostly p), and 4% on the half of the atoms that is furthest from the defect.", "bonds_and_near_distances_that_change_most_Å_from_-1_to_-2": ["O5–Hf2 2.168 → 1.988", "Hf1–O5 2.230 → 2.061", "O3–Mg1 2.130 → 2.273", "O11–Hf2 2.193 → 2.315", "O12–Hf2 2.096 → 2.214", "O5–Mg1 2.163 → 2.071"], "columns": "atom | place at x = 0, in Å from the defect's middle | move to x = 1, in Å | moments at x = 0 and 1, in μB | Bader charges likewise", "nearest_atoms": ["Mg1 | 0.00 0.00 0.00 | -0.08 0.11 0.06 | 0.01 0.00 | 1.77 1.77", "O1 | -1.77 -0.93 -0.17 | 0.00 -0.02 -0.02 | 0.02 0.00 | -1.39 -1.39", "O2 | -0.78 0.86 -1.78 | 0.01 -0.03 -0.05 | 0.02 0.00 | -1.37 -1.38", "O3 | 1.12 -1.44 -1.10 | 0.00 0.00 0.01 | 0.00 0.00 | -1.43 -1.42", "O4 | 0.68 -1.32 1.56 | -0.01 0.01 0.01 | 0.00 0.00 | -1.43 -1.43", "O5 | -1.21 1.59 0.84 | 0.04 0.10 0.02 | 0.81 0.00 | -0.85 -1.39", "O6 | 1.61 1.28 -0.88 | 0.00 0.02 -0.01 | 0.00 0.00 | -1.44 -1.44", "O7 | 1.18 1.30 1.85 | 0.04 -0.01 -0.01 | 0.00 0.00 | -1.40 -1.41", "O8 | -1.28 -1.77 -2.78 | -0.01 -0.01 0.00 | 0.00 0.00 | -1.36 -1.37", "Hf1 | -0.39 2.34 2.77 | -0.04 -0.05 -0.08 | 0.01 0.00 | 2.76 2.76", "O9 | -1.61 0.83 3.40 | -0.02 -0.01 0.07 | 0.04 0.00 | -1.35 -1.36", "Hf2 | -2.98 2.79 0.56 | 0.15 -0.07 0.02 | 0.01 0.00 | 2.75 2.75", "O10 | -1.69 4.18 -0.17 | -0.04 0.11 0.02 | 0.03 0.00 | -1.35 -1.37", "O11 | -4.04 3.81 -1.07 | 0.01 -0.01 -0.02 | 0.00 0.00 | -1.41 -1.41", "O12 | -4.48 3.89 1.53 | 0.02 -0.01 0.01 | 0.00 0.00 | -1.41 -1.42"]}, "curves_in_HSE06": {"columns": "x | Q in u½Å | the cell's energy in eV above its own minimum, of Mg_Hf(-1) | of Mg_Hf(-2). Brackets mark a point that the curve leaves out, as one charge's electrons are changing their state there or before it, and a dash one that wasn't obtained.", "points": ["-1.61 | -5.03 | 2.604 | 6.798", "-1.19 | -3.70 | 1.402 | 4.875", "-0.78 | -2.43 | 0.602 | 3.317", "-0.39 | -1.20 | 0.146 | 2.074", "0.00 | 0.00 | 0.000 | 1.117", "0.25 | 0.78 | 0.060 | 0.644", "0.50 | 1.56 | 0.229 | 0.294", "0.75 | 2.34 | 0.470 | 0.075", "1.00 | 3.12 | (0.658) | 0.000", "1.34 | 4.19 | (0.858) | 0.153", "1.67 | 5.23 | (1.310) | 0.617", "2.00 | 6.24 | – | 1.419", "2.33 | 7.27 | – | 2.622"]}, "host_crystal": {"primitive_cell_Å": ["5.1136 0.0000 -0.0068", "0.0000 5.1816 0.0000", "-0.8647 0.0000 5.2237"], "supercell_matrix": [[-1, 2, -1], [1, 2, 1], [2, -1, -1]], "nearest_image_Å": 12.4, "means_over_directions_in_r²SCAN": {"optical_permittivity": 4.55, "static_permittivity": 17.6, "mean_longitudinal_optical_phonon_meV": 83}, "masses_of_one_band_and_valley_in_HSE06": {"electron": {"density_of_states": 1.6, "harmonic_mean": 1.3}, "hole": {"density_of_states": 3.1, "harmonic_mean": 2.7}}}, "notes_on_the_results": {"notes_with_values_in_HSE06_unless_they_name_another_method": ["Mg_Hf(-1) is never the lowest charge (a negative U), by at least 0.29 eV: 0 and -2 are equal at 1.34 eV from the valence band's edge.", "In HISS the carrier changes its orbital on the defect between the minima. The curves keep to one orbital, so barriers beyond that change are less sure."]}, "run_times": ["HSE06 relaxation and search for lower electronic states in our DFT code, 3 runs (144 atoms): 25 to 38 s each on one H200.", "HSE06 in our DFT code: both charges' relaxations, the points of both curves, and the searches for lower electronic states (144 atoms): 219 s on one H200.", "HSE06 relaxation of the perfect supercell, and band edges in the primitive cell, in our DFT code (144 atoms): 19 s on one H200.", "HSE06 electron–phonon couplings with the band edges in our DFT code (144 atoms): 154 s on one H200.", "DD-r²SCAN in our DFT code: both charges' relaxations, the points of both curves, and the searches for lower electronic states (144 atoms): 262 s on one H200.", "DD-r²SCAN relaxation of the perfect supercell, and band edges in the primitive cell, in our DFT code (144 atoms): 17 s on one H200.", "HISS in our DFT code: both charges' relaxations, the points of both curves, and the searches for lower electronic states (144 atoms): 267 s on one H200.", "HISS relaxation of the perfect supercell, and band edges in the primitive cell, in our DFT code (144 atoms): 49 s on one H200.", "r²SCAN in our DFT code: both charges' relaxations, the points of both curves, and the searches for lower electronic states (144 atoms): 989 s on 32 vCPUs (Intel Xeon).", "r²SCAN relaxation of the perfect supercell, and band edges in the primitive cell, in our DFT code (144 atoms): 20 s on 32 vCPUs (AMD EPYC)."]}